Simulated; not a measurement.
{"material": "HfO2 with La on 6.25% of the cation sites and compensating vacancies on 1.56% of the O sites, as a (111) film at 0% biaxial strain", "series": ["Fluorite oxides with 2 La on cation sites and 1 anion vacancy, in a cell of 32 formula units, as a (111) film at 0% strain: the host changes", "HfO2 with 2 X on cation sites and 1 anion vacancy, in a cell of 32 formula units, as a (111) film at 0% strain: the element X changes", "HfO2 with 2n La on cation sites and n anion vacancies, in a cell of 32 formula units, as a (111) film at 0% strain: the number n changes", "HfO2 with 2 La on cation sites and 1 anion vacancy, in a cell of 32 formula units, as a (111) film: the strain changes"], "method": "Plane-wave PAW DFT in our DFT code, with static nuclei, in a neutral periodic cell of 32 formula units, Hf30La2O63. Structures were searched with the learned potential PET-MAD, which also proposed the steps, and relaxed on r²SCAN+rVV10's forces at the k-point (¼, ¼, ¼). Values in r²SCAN, PBEsol and LDA are each relaxed again in that functional, on its own lattice, and HSE06's are single points on the r²SCAN+rVV10 structures. Energies, gaps and charges are taken on four k-points that include Γ, after a search for lower electronic states, which also tries spin in the main method, and in the others if the gap is narrow. A gap is between the last filled and the first empty level there, a defect's included. The smooth cutoff is centred at 570 eV, or 510 eV in HSE06. The film is a bulk cell with no surfaces, whose plane is held at this strain from the same composition's stress-free polar phase (positive is tensile). It can stretch and shear out of that plane. The polar phase's long axis is a, its polar and spacer layers alternate along b, and its polar axis is c. Space groups are those of the pure oxides. The starting state was tested for a plateau by relaxing its atoms further, towards 0.001 eV/Å, and then its cell if they moved, and any fall of over 0.5 meV per formula unit was kept. The reversed states and any minimum on a route weren't tested so. The cations are in one fixed quasi-random arrangement. Coordinations are Hoppe's effective ones, with their weighted bond lengths. The dopants' and vacancies' sites aren't searched again in the reversed state, so it can differ in energy. Uniform reversal is a climbing elastic band on which the rows of anions along c are held in step, as is the ions' net shift along a and b. The atoms are otherwise free. A barrier is its top over the starting state. That top wasn't tested for a second unstable direction, so a lower way may lie beside it. The polarisation is half the charge that a reversal moves along c, by Berry phases. Those phases, and the images' and the reversed state's energies, are at (¼, ¼, ¼). The steepest slope is the field along c at which the band's own path would run downhill throughout. Nothing is relaxed in a field, so it only estimates the intrinsic coercive field. Real films switch by nuclei and moving walls, at lower fields. The free path holds no atoms, and its barrier depends on the cell's size. It was searched with PET-MAD, on which its way between the saddles rests. The other methods have only the saddle that is highest in the main one.", "known_errors": ["The checks against measurements give mean differences, for r²SCAN+rVV10 unless another method is named. Our marks were set beforehand. A value's is in brackets, and changes between compositions or stresses have to be within 50% of their size, with 80% going the right way.", "The polarisation by the tetragonal route, against spontaneous ones inferred from Y-doped HfO2 films: 12% off on 3 values (mark 20%). This met our marks.", "That polarisation, against √3 times the remanent one of (111) HfO2 films with Ce, Y or Zr: 2.1 times as large on 5 values (mark 20%); the changes are 46% off; 2 of 2 go the right way. This missed our marks. A remanent value counts only the part of a film that is polar and switches.", "The steepest slope of a uniform reversal's energy against its polarisation, on the route where it's least, against the coercive fields along c of (111) HfO2 films with Ce, Y or Zr: 7.7 times as large on 5 values (mark 50%). This missed our marks. Films switch by nuclei and moving walls.", "Barriers have no measured values. Other dopants weren't checked, nor the effects of vacancies or strain.", "VASP's r²SCAN+rVV10 differs by 4% on 22 barriers (of 74 meV per formula unit on average).", "In undoped crystals, on 24 barriers (of 106 meV per formula unit on average), the differences from the RPA are 5% for r²SCAN+rVV10, 7% for r²SCAN, 5% for PBEsol, 9% for LDA and 12% for HSE06.", "The free path is searched twice, the second time harder, and the lower sound one is kept. ", "Our DFT code warns that the Berry phases' mesh is coarse, but 2×2×4 k-points changed 15 polarisations by 0.3% at most.", "Another quasi-random arrangement of the dopants changed 48 uniform barriers by 11% on average, and 37 meV per formula unit at most."], "doubts": ["Some of these results are doubtful; see the notes after them."], "starting_state": {"r²SCAN+rVV10": {"a_b_c_A": [5.26, 5.045, 5.095], "volume_per_cation_site_A3": 33.81, "by_element": {"La": {"coordination": 6.5, "bond_A": 2.389, "bader_charge_e": 2.14}, "Hf": {"coordination": 6.6, "bond_A": 2.13, "bader_charge_e": 2.73}, "O": {"coordination": 3.3, "bond_A": 2.135, "bader_charge_e": -1.37}}, "mean_anion_shifts_from_fluorite_A": {"tetragonal_along_a": 0.348, "polar_along_c": 0.276, "antipolar_along_c": 0.278}, "mean_stress_in_the_plane_GPa": 0.2}, "gap_eV": {"r²SCAN+rVV10": 3.98, "HSE06": 5.05}}, "uniform_reversal": {"by the tetragonal structure": {"motion": "The threefold oxygens go back through their fluorite sites, and the same layers end polar.", "barrier_meV_per_formula_unit": {"r²SCAN+rVV10": 73.2, "r²SCAN": 69.7, "PBEsol": 64.7, "LDA": 66.1, "HSE06": 64.9}, "polarisation_uC_per_cm2": {"r²SCAN+rVV10": 47.8, "r²SCAN": 46.0, "PBEsol": 48.1, "LDA": 50.3}, "steepest_slope_as_a_field_there_and_back_MV_per_cm": {"r²SCAN+rVV10": [20.4, 9.2], "r²SCAN": [19.2, 8.9]}, "reversed_state's_energy_meV_per_formula_unit": {"r²SCAN+rVV10": 48.4, "r²SCAN": 46.3, "PBEsol": 41.8, "LDA": 44.0}, "no_field": "In PBEsol and LDA the band takes another way, or is too irregular for one.", "r²SCAN+rVV10": {"tetragonal_minimum": "a distorted one, in which only 23% of the Hf and Zr that could have eight bonds keep them", "polarisation_normal_to_the_film_uC_per_cm2": 27.8, "anions'_mean_travel_against_the_cations_A": 0.527, "effective_charge_of_an_anion_over_that_travel_e": -1.94, "images": {"charge_switched_uC_per_cm2": [0.0, 4.5, 9.2, 18.3, 28.7, 37.1, 44.3, 53.5, 64.1, 73.2, 83.4, 94.6, 95.5], "energy_meV_per_formula_unit": [0.0, 16.5, 28.5, 38.9, 48.8, 42.8, 35.4, 46.5, 65.3, 73.1, 63.8, 57.4, 48.4], "largest_force_left_eV_per_A": 0.06}}, "top": {"r²SCAN+rVV10": {"a_b_c_A": [5.245, 5.087, 5.086], "angles_deg": [89.6, 90.2, 89.7], "volume_per_cation_site_A3": 33.93, "by_element": {"La": {"coordination": 7.4, "bond_A": 2.404, "bader_charge_e": 2.15}, "Hf": {"coordination": 6.3, "bond_A": 2.12, "bader_charge_e": 2.73}, "O": {"coordination": 3.2, "bond_A": 2.129, "bader_charge_e": -1.37}}, "mean_anion_shifts_from_fluorite_A": {"tetragonal_along_a": 0.285, "polar_along_c": -0.12, "antipolar_along_c": -0.084}, "mean_stress_in_the_plane_GPa": -0.7}, "gap_eV": {"r²SCAN+rVV10": 4.69, "HSE06": 5.83}}}, "with the layers changing roles": {"motion": "The spacer layers turn polar as the polar ones turn into spacers. Halfway is the Pbcn structure, or the tetragonal one where the antipolar shift vanishes.", "barrier_meV_per_formula_unit": {"r²SCAN+rVV10": 81.1, "r²SCAN": 65.7, "PBEsol": 74.3, "LDA": 63.5, "HSE06": 64.7}, "another_way": "In r²SCAN+rVV10 this band keeps an antipolar shift halfway, as the Pbcn structure does. A second band to the same state, begun by the tetragonal structure, has a barrier of 71.2 meV per formula unit. So this route's other values aren't for the lowest way to that state.", "polarisation_uC_per_cm2": {"r²SCAN+rVV10": 47.2, "r²SCAN": 44.9, "PBEsol": 47.4, "LDA": 49.9}, "steepest_slope_as_a_field_there_and_back_MV_per_cm": {"r²SCAN+rVV10": [15.0, 7.7], "r²SCAN": [13.2, 10.7], "PBEsol": [14.1, 7.0], "LDA": [13.7, 6.9]}, "reversed_state's_energy_meV_per_formula_unit": {"r²SCAN+rVV10": 30.6, "r²SCAN": 28.2, "PBEsol": 27.6, "LDA": 30.2}, "antipolar_shift_near_halfway_A": {"r²SCAN+rVV10": 0.19, "r²SCAN": 0.28, "PBEsol": 0.18, "LDA": 0.04}, "r²SCAN+rVV10": {"polarisation_normal_to_the_film_uC_per_cm2": 27.5, "anions'_mean_travel_against_the_cations_A": 0.522, "effective_charge_of_an_anion_over_that_travel_e": -1.94, "images": {"charge_switched_uC_per_cm2": [0.0, 6.1, 12.4, 18.7, 34.3, 42.0, 49.3, 60.0, 70.6, 80.8, 88.5, 94.4], "energy_meV_per_formula_unit": [0.0, 8.0, 26.2, 45.4, 61.8, 73.6, 79.5, 81.2, 75.9, 62.8, 46.4, 35.8, 30.6], "largest_force_left_eV_per_A": 0.04}}, "top": {"r²SCAN+rVV10": {"a_b_c_A": [5.33, 5.052, 5.125], "angles_deg": [89.5, 88.9, 89.2], "volume_per_cation_site_A3": 34.49, "by_element": {"La": {"coordination": 7.0, "bond_A": 2.405, "bader_charge_e": 2.14}, "Hf": {"coordination": 6.1, "bond_A": 2.108, "bader_charge_e": 2.73}, "O": {"coordination": 3.1, "bond_A": 2.117, "bader_charge_e": -1.37}}, "mean_anion_shifts_from_fluorite_A": {"tetragonal_along_a": 0.344, "polar_along_c": 0.003, "antipolar_along_c": 0.188}, "mean_stress_in_the_plane_GPa": -0.1}, "gap_eV": {"r²SCAN+rVV10": 4.13, "HSE06": 5.21}}}, "across the cation planes": {"motion": "The threefold oxygens go on through a plane of cations, by the Pbcm structure. That moves charge the opposite way to the other two routes.", "barrier_meV_per_formula_unit": {"r²SCAN+rVV10": 153.5, "r²SCAN": 164.4, "PBEsol": 153.0, "LDA": 151.4, "HSE06": 178.2}, "polarisation_uC_per_cm2": {"r²SCAN+rVV10": 66.4, "r²SCAN": 67.7, "PBEsol": 66.5, "LDA": 66.2}, "steepest_slope_as_a_field_there_and_back_MV_per_cm": {"r²SCAN+rVV10": [18.4, 17.4], "r²SCAN": [18.9, 18.1], "PBEsol": [18.8, 17.8], "LDA": [19.4, 18.3]}, "reversed_state's_energy_meV_per_formula_unit": {"r²SCAN+rVV10": 5.9, "r²SCAN": 6.2, "PBEsol": 5.2, "LDA": 4.9}, "r²SCAN+rVV10": {"polarisation_normal_to_the_film_uC_per_cm2": 38.6, "anions'_mean_travel_against_the_cations_A": 0.696, "effective_charge_of_an_anion_over_that_travel_e": -2.04, "images": {"charge_switched_uC_per_cm2": [0.0, 7.3, 17.2, 30.3, 46.5, 65.0, 84.3, 101.1, 115.1, 125.8, 132.8], "energy_meV_per_formula_unit": [0.0, 9.7, 45.4, 92.4, 135.6, 153.3, 137.2, 96.9, 48.0, 14.6, 5.9], "largest_force_left_eV_per_A": 0.04}}, "top": {"r²SCAN+rVV10": {"a_b_c_A": [5.296, 4.99, 5.036], "angles_deg": [91.2, 90.2, 90.2], "volume_per_cation_site_A3": 33.26, "by_element": {"La": {"coordination": 6.6, "bond_A": 2.414, "bader_charge_e": 2.13}, "Hf": {"coordination": 6.2, "bond_A": 2.116, "bader_charge_e": 2.71}, "O": {"coordination": 3.1, "bond_A": 2.113, "bader_charge_e": -1.36}}, "mean_anion_shifts_from_fluorite_A": {"tetragonal_along_a": 0.353, "polar_along_c": 0.611, "antipolar_along_c": 0.609}, "mean_stress_in_the_plane_GPa": 1.1}, "gap_eV": {"r²SCAN+rVV10": 3.97, "HSE06": 5.02}}}}, "easiest_uniform_route": {"r²SCAN+rVV10": "with the layers changing roles or by the tetragonal structure (within 2 meV)", "r²SCAN": "with the layers changing roles", "LDA": "with the layers changing roles", "note": "r²SCAN+rVV10 counts the second band with the layers changing roles. The other methods have only the first bands."}, "lowest_free_path_found": {"search": "PET-MAD relaxed 14 paths, towards 3 reversed states. The one that was kept, by its r²SCAN+rVV10 top, began as the route with the layers changing roles, taken as a moving front. It has 1 high summit in PET-MAD, of which r²SCAN+rVV10 refined 1. No path began from the second, lower band with the layers changing roles, which might have led to a lower one.", "barrier_meV_per_formula_unit": {"r²SCAN+rVV10": 35.5, "HSE06": 29.5}, "r²SCAN+rVV10": {"barrier_eV_per_cell": 1.14, "barrier_over_the_lowest_uniform_one": 0.5, "rows_of_oxygen_at_the_top": {"under a fifth of the way": 5, "on their way": 6, "over four fifths of the way": 5}}, "top": {"r²SCAN+rVV10": {"a_b_c_A": [5.201, 5.119, 5.095], "angles_deg": [89.1, 90.6, 89.9], "volume_per_cation_site_A3": 33.91, "by_element": {"La": {"coordination": 7.7, "bond_A": 2.442, "bader_charge_e": 2.15}, "Hf": {"coordination": 6.5, "bond_A": 2.128, "bader_charge_e": 2.73}, "O": {"coordination": 3.3, "bond_A": 2.137, "bader_charge_e": -1.37}}, "mean_anion_shifts_from_fluorite_A": {"tetragonal_along_a": 0.271, "polar_along_c": 0.033, "antipolar_along_c": 0.055}, "mean_stress_in_the_plane_GPa": 0.6}, "gap_eV": {"r²SCAN+rVV10": 4.57, "HSE06": 5.75}}}, "changes": {"from": "HfO2 with La on 6.25% of the cation sites and compensating vacancies on 1.56% of the O sites, stress-free", "the barrier to uniform reversal by the tetragonal structure, in meV per formula unit": {"r²SCAN+rVV10": 1.8, "r²SCAN": 1.5, "PBEsol": 1.7, "LDA": 2.4, "HSE06": 2.8, "methods_agree_on_the_sign": "too close to tell"}, "the barrier to uniform reversal with the layers changing roles, in meV per formula unit": {"r²SCAN+rVV10": -1.9, "r²SCAN": 6.1, "PBEsol": -4.9, "HSE06": 15.9, "methods_agree_on_the_sign": "no among these, but there is no value in LDA", "note": "The other case's record lists a doubt on this."}, "the barrier to uniform reversal across the cation planes, in meV per formula unit": {"r²SCAN+rVV10": 0.1, "r²SCAN": 0.0, "PBEsol": -0.2, "LDA": 0.6, "HSE06": -1.4, "methods_agree_on_the_sign": "too close to tell"}, "the barrier on the lowest free path found, in meV per formula unit": {"methods_agree_on_the_sign": "yes among these, but there is no value in r²SCAN, PBEsol and LDA", "note": "The two paths lead to different reversed states, by different routes, which the methods can rank differently."}, "the polarisation that reverses by the tetragonal structure, in μC/cm²": {"r²SCAN+rVV10": 0.0, "r²SCAN": 0.0, "PBEsol": 0.1, "LDA": 0.1, "methods_agree_on_the_sign": "too close to tell"}, "the polarisation that reverses across the cation planes, in μC/cm²": {"r²SCAN+rVV10": 0.2, "r²SCAN": 0.0, "PBEsol": 0.0, "LDA": 0.0, "methods_agree_on_the_sign": "too close to tell"}}, "r²SCAN+rVV10_structure_at_the_top_by_the_tetragonal_structure": {"cell_A": [[10.491, 0.087, -0.008], [-0.036, 10.174, -0.008], [-0.036, 0.087, 10.172]], "fractional_positions": {"La": "0.9948 0.0074 0.0238; 0.2594 0.4931 0.2626", "Hf": "0.9903 0.0014 0.5271; 0.0139 0.2448 0.2756; 0.0019 0.2585 0.7717; 0.9928 0.5153 0.0204; 0.9929 0.5006 0.5213; 0.0073 0.7479 0.2764; 0.9978 0.7476 0.7698; 0.2466 0.9913 0.2781; 0.2599 0.0102 0.7775; 0.2382 0.2529 0.0126; 0.2474 0.2449 0.5287; 0.2573 0.5113 0.7797; 0.2510 0.7644 0.0217; 0.2404 0.7383 0.5263; 0.5097 0.9901 0.0093; 0.4844 0.9968 0.5220; 0.5112 0.2530 0.2898; 0.5005 0.2552 0.7789; 0.5130 0.5101 0.0201; 0.4945 0.5064 0.5336; 0.5147 0.7392 0.2834; 0.5027 0.7485 0.7712; 0.7533 0.0066 0.2844; 0.7581 0.0107 0.7762; 0.7347 0.2499 0.0384; 0.7441 0.2402 0.5354; 0.7577 0.4940 0.2769; 0.7583 0.5012 0.7758; 0.7433 0.7520 0.0299; 0.7455 0.7431 0.5258", "O": "0.1592 0.1295 0.1529; 0.0968 0.0946 0.3871; 0.1501 0.0995 0.6349; 0.1190 0.1318 0.8819; 0.0904 0.3642 0.1204; 0.1572 0.3360 0.3804; 0.0844 0.3452 0.6144; 0.1583 0.3687 0.8695; 0.1459 0.6226 0.1149; 0.0985 0.6110 0.3907; 0.1496 0.5946 0.6313; 0.0990 0.6153 0.8746; 0.1129 0.8612 0.1467; 0.1666 0.8458 0.3789; 0.0770 0.8416 0.6149; 0.1561 0.8645 0.8725; 0.3662 0.3015 0.1531; 0.3531 0.1276 0.3896; 0.3977 0.1275 0.6550; 0.3618 0.1284 0.9128; 0.4159 0.3760 0.4074; 0.3411 0.3771 0.6465; 0.4051 0.3900 0.8977; 0.4080 0.6378 0.1389; 0.3702 0.6395 0.4071; 0.3947 0.6281 0.6547; 0.3541 0.6381 0.8971; 0.3425 0.9261 0.1102; 0.4147 0.8918 0.3643; 0.3313 0.8853 0.6223; 0.4057 0.8868 0.8703; 0.6184 0.1159 0.1584; 0.6059 0.1119 0.4125; 0.6424 0.1257 0.6614; 0.6042 0.1384 0.9091; 0.5985 0.3757 0.1516; 0.6654 0.3527 0.3882; 0.5948 0.3719 0.6481; 0.6549 0.3857 0.9020; 0.6553 0.6193 0.1527; 0.6109 0.6048 0.4036; 0.6454 0.6229 0.6543; 0.6043 0.6363 0.9032; 0.5833 0.8533 0.1326; 0.6608 0.8554 0.3830; 0.5844 0.8649 0.6335; 0.6489 0.8868 0.8958; 0.8707 0.1503 0.1610; 0.8528 0.1289 0.4085; 0.8974 0.1290 0.6524; 0.8460 0.1501 0.8930; 0.8397 0.4030 0.1198; 0.9134 0.3865 0.3745; 0.8417 0.3831 0.6341; 0.9136 0.3986 0.8731; 0.9014 0.6486 0.1376; 0.8531 0.6317 0.3928; 0.8944 0.6298 0.6415; 0.8483 0.6354 0.8937; 0.8254 0.8936 0.1353; 0.9127 0.8895 0.3728; 0.8288 0.8946 0.6192; 0.8935 0.8812 0.8642"}}, "notes_on_the_results": {"doubts": ["r²SCAN+rVV10 found no saddle near the free path's top, which was only relaxed across PET-MAD's path, and wasn't relaxed in other functionals.", "The free path's top lies at 1.82 eV a cell in PET-MAD and 1.13 in r²SCAN+rVV10, where an atom has moved 1.31 Å from the path. So the search is a poor guide here, and it wasn't tested that this saddle still joins the two states."]}, "run_times": ["tighter r²SCAN+rVV10 relaxations of the phases in our DFT code, 5 runs (95 atoms): 73 to 163 s each on 8 vCPUs (AMD EPYC 9755, Intel Xeon, Intel Xeon 6975P-C).", "one route's r²SCAN+rVV10 relaxations and elastic bands in our DFT code, with starts and steps from PET-MAD, 5 runs (95 atoms): 745 to 1,843 s each on 8 vCPUs (AMD EPYC 9755).", "a search for paths with PET-MAD, and its r²SCAN+rVV10 saddles in our DFT code, 2 runs (95 atoms): 1,407 to 2,280 s each on 16 vCPUs (AMD EPYC 9755).", "r²SCAN+rVV10 single points in our DFT code, with a search for lower electronic states and Bader charges (95 atoms): 3,064 s on 8 vCPUs (AMD EPYC 9755).", "the phases, bands and saddle relaxed again in r²SCAN, in our DFT code, with steps from PET-MAD (95 atoms): 4,897 s on 8 vCPUs (AMD EPYC 9755).", "tighter r²SCAN relaxations of the phases in our DFT code (95 atoms): 327 s on 8 vCPUs (AMD EPYC 9755).", "r²SCAN single points in our DFT code, with a search for lower electronic states (95 atoms): 951 s on 8 vCPUs (AMD EPYC 9755).", "the phases, bands and saddle relaxed again in PBEsol, in our DFT code, with steps from PET-MAD (95 atoms): 1,702 s on 8 vCPUs (AMD EPYC 9755).", "tighter PBEsol relaxations of the phases in our DFT code (95 atoms): 268 s on 8 vCPUs (AMD EPYC 9755).", "PBEsol single points in our DFT code, with a search for lower electronic states (95 atoms): 214 s on 8 vCPUs (AMD EPYC 9755).", "the phases, bands and saddle relaxed again in LDA, in our DFT code, with steps from PET-MAD (95 atoms): 2,513 s on 8 vCPUs (AMD EPYC 9755).", "tighter LDA relaxations of the phases in our DFT code (95 atoms): 264 s on 8 vCPUs (AMD EPYC 9755).", "LDA single points in our DFT code, with a search for lower electronic states (95 atoms): 251 s on 8 vCPUs (AMD EPYC 9755).", "HSE06 single points in our DFT code, with a search for lower electronic states, 2 runs (95 atoms): 14 to 74 s each on one H100.", "r²SCAN+rVV10 single points in our DFT code, with a search for lower electronic states and Berry phases (95 atoms): 2,634 s on 8 vCPUs (AMD EPYC 9755).", "r²SCAN single points in our DFT code, with a search for lower electronic states and Berry phases (95 atoms): 3,203 s on 8 vCPUs (AMD EPYC 9755).", "PBEsol single points in our DFT code, with a search for lower electronic states and Berry phases (95 atoms): 801 s on 8 vCPUs (AMD EPYC 9755).", "LDA single points in our DFT code, with a search for lower electronic states and Berry phases (95 atoms): 851 s on 8 vCPUs (AMD EPYC 9755).", "r²SCAN+rVV10 single points in our DFT code, with a search for lower electronic states (95 atoms): 285 s on 8 vCPUs (AMD EPYC 9755)."]}